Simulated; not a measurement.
{"formula": "YbNi4Tl", "space_group": "F-43m", "property": "plasma frequency and Fermi velocity", "method": {"name": "r²SCAN", "program": "The DFT code and BoltzTraP2 26.3.1", "known_error": "In our tests on 28 metals, its plasma frequencies missed the measured ones by 13% in the median and were mostly too high, most of all in the magnets Fe and FeSn, at 1.7 and 2.6 times the measured."}, "notes": ["BoltzTraP2 interpolated the bands from 84 irreducible k-points. The sums over the Fermi surface are at 300 K, without spin–orbit coupling. The plasma frequency is Drude's, unscreened. All electrons are taken to have one mean free path λ, which isn't calculated. Correlations that make electrons heavier are left out.", "These are the figures of the magnetic order that is given, and can change much with that order.", "The remaining notes are on the crystal's structure and ground state.", "r²SCAN binds trivalent Yb too weakly, by about 0.6 eV for each Yb atom beyond its usual error, and divalent YbCl₂ by 0.4, in our tests against measurement. It also puts Yb's filled 4f levels too high, which narrows the gap of a compound of divalent Yb or closes it."], "caution": "The crystal's structure or ground state is in some doubt; see the notes after the results.", "structure": {"cell": {"a": 6.99}, "sites": [["Yb", "4a", 0, 0, 0], ["Ni", "16e", 0.6243, 0.6243, 0.6243], ["Tl", "4c", 0.25, 0.25, 0.25]], "relaxed_in": "r²SCAN", "starting_structure": "a calculated one from the Alexandria database"}, "values": {"plasma_frequency_eV": 3.1, "rms_fermi_velocity_1e5_m_per_s": 2.65, "resistivity_times_mean_free_path_1e-16_ohm_m2": 14.1, "spin_polarisation_of_current_percent": -13}, "ground_state": {"method": "r²SCAN", "program": "dft", "energy_above_hull_meV_per_atom": 24, "magnetic_order": "ferromagnetic", "kind_of_order_is_decided_in_this_method": false}, "notes_on_the_results": {"notes": ["The mean plasma frequency is 2.05 eV for the majority spin and 2.33 eV for the minority spin, which add in squares. In these sums the two spins have 0.21 and 0.54 states per eV and atom, with root-mean-square velocities of 3.30 and 2.35 × 10⁵ m/s. With one relaxation time, the current's spin polarisation is 13%, in favour of the minority spin.", "The remaining notes are on the crystal's structure and ground state.", "The magnetic order is undecided, since the lowest states are too close to rank with confidence. DFT often gives a metal weak moments that the real one lacks, so this one's may not be real.", "Spin–orbit coupling takes the ground state's density of states at the Fermi level from 0.81 to 1.37 per eV per atom. So large a change may come from a sharp peak, and is then unreliable."]}, "run_times": {"this_property": ["r²SCAN single point with band energies, 2 runs (6 atoms, 1,024 k-points, spin-polarised): 34 s (bands at 84 k-points) and 37 s (bands at 45 k-points) on 4 vCPUs (Intel Xeon).", "r²SCAN single point with band energies (6 atoms, 1,024 k-points, bands at 320 k-points, spin-polarised): 13 s on 16 vCPUs (AMD EPYC).", "BoltzTraP2, band interpolation and Boltzmann transport, 2 runs (6 atoms, 23 bands): 10 s (45 irreducible k-points) and 11 s (84 irreducible k-points) on 4 vCPUs (AMD EPYC).", "Together these used 9.6 vCPU-minutes."]}}